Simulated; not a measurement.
{"formula": "Zn4V2O9", "space_group": "P2_1", "property": "spontaneous polarisation and its reversal", "method": {"name": "r²SCAN, by the Berry phase along a path from a relaxed non-polar structure, at 0 K", "program": "The DFT code, with our own scripts for that structure, the path, the branch and the barrier", "known_error": "In our tests on 22 ferroelectric phases, the polarisation at 0 K was typically 28% from the one measured at finite temperature and usually too high, by half or more in all five with barriers under 5 meV per atom. At worst it was 6.6 times the measured one in SrBi₂Ta₂O₉ and 3.5 times in Sn₂P₂S₆, or 1.9 and 2.3 times other published values, which we took up only after seeing those misses. No measurement tests the barrier or the field."}, "notes": ["The polarisation is the change from the reference, a non-polar structure halfway to the reversed crystal, on the one branch that the Berry phase follows over 7 points of a path from there to the crystal, which are interpolated and not relaxed. It is the charge that this route carries, and one that moves other atoms, or turns whole molecules, can give another size or the opposite sign.", "The reference was relaxed with its symmetry held, and is given with its own axes, origin and order of sites.", "The ideal field comes from the path's steepest slope of the energy against the polarisation, with the whole crystal turning over at once. Real crystals switch at far lower fields, by moving the walls between domains, if they don't break down first.", "Of six far references that were found, DFT was given only the two that a learned potential, PET-OMat, chose after relaxing each itself. No value here is the potential's.", "The remaining notes are on the crystal's structure and ground state.", "In our tests on thirteen oxides of pentavalent V, the gap in r²SCAN was from 13% narrower than the measured one to 30% wider, and more often wider."], "caution": "Some of these results are doubtful; see the notes after them.", "structure": {"cell": {"a": 9.668, "b": 8.135, "c": 10.326, "beta": 117.27}, "sites": [["Zn", "2a", 0.0635, 0, 0.2366], ["Zn", "2a", 0.0664, 0.3882, 0.2273], ["Zn", "2a", 0.1936, 0.7517, 0.0823], ["Zn", "2a", 0.2518, 0.0068, 0.7402], ["Zn", "2a", 0.2607, 0.3816, 0.7376], ["Zn", "2a", 0.285, 0.7031, 0.3885], ["Zn", "2a", 0.3976, 0.4536, 0.2069], ["Zn", "2a", 0.4403, 0.0301, 0.2824], ["V", "2a", 0.0425, 0.7037, 0.5565], ["V", "2a", 0.144, 0.1748, 0.0035], ["V", "2a", 0.3598, 0.1894, 0.5202], ["V", "2a", 0.4678, 0.6776, 0.9696], ["O", "2a", 0.0115, 0.1824, 0.0794], ["O", "2a", 0.0581, 0.878, 0.6616], ["O", "2a", 0.0796, 0.5307, 0.6683], ["O", "2a", 0.0716, 0.3144, 0.8707], ["O", "2a", 0.131, 0.1964, 0.6013], ["O", "2a", 0.1377, 0.9768, 0.9455], ["O", "2a", 0.1848, 0.718, 0.5096], ["O", "2a", 0.1863, 0.1892, 0.3658], ["O", "2a", 0.2214, 0.5411, 0.2342], ["O", "2a", 0.2591, 0.8911, 0.2555], ["O", "2a", 0.3205, 0.2277, 0.1486], ["O", "2a", 0.3456, 0.195, 0.8852], ["O", "2a", 0.3461, 0.6294, 0.0454], ["O", "2a", 0.3825, 0.3713, 0.6076], ["O", "2a", 0.3972, 0.0253, 0.6404], ["O", "2a", 0.4154, 0.8555, 0.878], ["O", "2a", 0.4482, 0.5263, 0.8454], ["O", "2a", 0.4987, 0.1765, 0.4597]], "relaxed_in": "r²SCAN", "starting_structure": "a measured one from the Crystallography Open Database"}, "values": {"spontaneous_polarisation_μC_per_cm2": 13.9, "switching_barrier_upper_bound_meV_per_atom": 7.3, "polar_well_depth_upper_bound_meV_per_atom": 5.0, "ideal_switching_field_upper_bound_MV_per_cm": 24.6, "its_components_along_the_axes_μC_per_cm2": {"b": 13.9}, "quanta_between_branches_μC_per_cm2": {"b": 18.1}, "shifts_along_the_polarisation_Å": {"Zn1": 0.02, "Zn2": 0.04, "Zn3": 0.5, "Zn4": 0.03, "Zn5": 0.04, "Zn6": 0.1, "Zn7": 0.57, "Zn8": 0.27, "V1": 0.11, "V2": -0.13, "V3": -0.01, "V4": -0.1, "O1": -0.06, "O2": 0.13, "O3": 0.1, "O4": -0.4, "O5": 0.05, "O6": -0.33, "O7": 0.23, "O8": -0.01, "O9": 0.22, "O10": 0.2, "O11": 0.3, "O12": 0.04, "O13": -0.5, "O14": 0.06, "O15": 0.07, "O16": -0.05, "O17": 0.06, "O18": -0.11}, "reference_band_gap_eV": 2.72, "reference_energy_above_the_crystal_meV_per_atom": 5.1, "reference_structure": {"space_group": "C2/m", "cell": {"a": 10.509, "b": 8.219, "c": 9.625, "beta": 118.88}, "sites": [["Zn", "4g", 0, 0.1868, 0], ["Zn", "4i", 0.1487, 0, 0.5969], ["Zn", "8j", 0.0186, 0.3067, 0.3354], ["V", "4i", 0.2436, 0, 0.3476], ["V", "4i", 0.2966, 0, 0.0127], ["O", "4h", 0, 0.1763, 0.5], ["O", "4i", 0.1425, 0, 0.0375], ["O", "4i", 0.2405, 0, 0.82], ["O", "4i", 0.3152, 0, 0.5564], ["O", "4i", 0.3977, 0, 0.3286], ["O", "8j", 0.0951, 0.3287, 0.909], ["O", "8j", 0.1453, 0.1731, 0.2838]]}}, "ground_state": {"method": "r²SCAN", "program": "dft", "energy_above_hull_meV_per_atom": 8, "magnetic_order": "none"}, "notes_on_the_results": {"notes": ["The shifts of the crystal's sites run from the reference to the crystal, and are measured from the mean of the O atoms. The largest shift in any direction is 0.80 Å, of Zn.", "The path has a hump, 46% of the way from the crystal to the reference. It may be far smaller or absent on a better path, and another route could be easier. Without the hump, the barrier would be the reference's own height.", "The path has a gap at every point that was calculated.", "Another reference, in space group P2_1/c, lies 5.0 meV per atom above the crystal, so the polar well is at most that deep. Its unrelaxed path's barrier is 8.0 meV per atom. It gives the same polarisation.", "The search went on to far references, which take a large shear, or a shift of over 1.2 Å for some atom or 0.56 Å as a root mean square. Their paths' values are printed only for comparison, since a real crystal may well not switch by so long a route.", "A far one, in space group C222_1, lies 133 meV per atom above the crystal. Its unrelaxed path's barrier is 238 meV per atom, and it carries 13.9 μC/cm².", "A far one, in space group C222_1, lies 165 meV per atom above the crystal. Its unrelaxed path's barrier is 450 meV per atom, and it carries 13.9 μC/cm²."]}, "run_times": {"this_property": ["r²SCAN relaxation, 9 runs (60 atoms): from 19 s (16 k-points, 2 steps) to 68 s (16 k-points, 13 steps) on 16 vCPUs (AMD EPYC), summing to 5.2 min.", "r²SCAN single point with band energies, 8 runs: from 9 s (30 atoms, 32 k-points, bands at 17 k-points) to 44 s (60 atoms, 16 k-points, bands at 39 k-points) on 16 vCPUs (AMD EPYC), summing to 3.9 min.", "r²SCAN single point with Berry-phase polarisation, 33 runs (60 atoms, 3×3×3 k-mesh): 2.4 to 8.8 min each on 16 vCPUs, summing to 2.0 h.", "r²SCAN single point, 3 runs: from 17 s (30 atoms, 120 k-points) to 49 s (60 atoms, 75 k-points) on 16 vCPUs (AMD EPYC), summing to 1.7 min.", "The learned potential PET-OMat, screening of polarisation-switching paths (60 atoms, 6 paths): 1.8 min on 4 vCPUs (AMD EPYC).", "Together these used 35 vCPU-hours."]}}